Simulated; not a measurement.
{"formula": "NaAgS5", "space_group": "P2/c", "property": "spin–orbit splittings at the band edges", "method": {"name": "r²SCAN with spin–orbit coupling", "program": "dft", "known_error": "In our tests on 11 semiconductors with no atom heavier than tellurium, r²SCAN's split-off energies were typically 5% under the measured ones (in Carrier and Wei, arXiv:cond-mat/0403409), while its gaps are usually too narrow, and its spin splittings have had only one test against measurement (Sakano et al., arXiv:1205.3005)."}, "notes": ["The bands, and so the gap, were made self-consistent with spin–orbit coupling, with no atom moved.", "The crystal has an inversion, which with time reversal keeps every level twofold, so no band's spins are split.", "Coordinates of k are in the reciprocal axes of the conventional cell.", "The remaining notes are on the crystal's structure and ground state.", "r²SCAN+rVV10 puts Cu's and Ag's filled d levels too high, so such a compound's gap is typically 0.6 to 1.1 eV too narrow, and can close."], "values": {"r²SCAN_gap_without_the_coupling_eV": 1.51, "r²SCAN_gap_with_the_coupling_eV": 1.51, "valence_top_at": "zone-boundary point k = (0.5, 0, 0)", "conduction_bottom_at": "Γ", "valence_spin_splitting_meV": 0, "valence_spin_splitting_coefficient_α_eV_Å": 0, "conduction_spin_splitting_meV": 0, "conduction_spin_splitting_coefficient_α_eV_Å": 0}, "structure": {"cell": {"a": 8.542, "b": 4.35, "c": 10.455, "beta": 123.36}, "sites": [["Na", "2e", 0, 0.2079, 0.25], ["Ag", "2b", 0.5, 0.5, 0], ["S", "2f", 0.5, 0.8855, 0.25], ["S", "4g", 0.2077, 0.2818, 0.9385], ["S", "4g", 0.2683, 0.1656, 0.1528]], "relaxed_in": "r²SCAN+rVV10", "starting_structure": "a calculated one from the Alexandria database"}, "ground_state": {"method": "r²SCAN+rVV10", "program": "dft", "energy_above_hull_meV_per_atom": 60, "magnetic_order": "none"}, "notes_on_the_results": {"notes": ["Without the coupling, neither edge is a threefold level that lies clear of the other bands, so no split-off energy is given."]}, "run_times": {"this_property": ["r²SCAN single point, 2 runs (14 atoms): 8 s (32 k-points) and 18 s (120 k-points) on 4 vCPUs (Intel Xeon).", "r²SCAN single point with band energies (14 atoms, 32 k-points, bands at 72 k-points): 11 s on 16 vCPUs (Intel Xeon).", "r²SCAN single point with band energies, 2 runs (14 atoms, 32 k-points): 11 s (bands at 20 k-points) and 13 s (bands at 10 k-points) on 4 vCPUs.", "r²SCAN+SOC single point with band energies (14 atoms, 32 k-points, with a search for the band edges over many further k-points): 12 s on 16 vCPUs (Intel Xeon).", "Together these used 9.5 vCPU-minutes."]}}